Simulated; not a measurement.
{"formula": "KCr4O8", "space_group": "I4/m", "property": "plasma frequency and Fermi velocity", "method": {"name": "r²SCAN+U (U = 1 eV on Cr)", "program": "The DFT code and BoltzTraP2 26.3.1", "known_error": "In our tests on 28 metals, its plasma frequencies missed the measured ones by 13% in the median and were mostly too high, most of all in the magnets Fe and FeSn, at 1.7 and 2.6 times the measured."}, "notes": ["BoltzTraP2 interpolated the bands from 527 irreducible k-points. The sums over the Fermi surface are at 300 K, without spin–orbit coupling. The plasma frequency is Drude's, unscreened. All electrons are taken to have one mean free path λ, which isn't calculated. Correlations that make electrons heavier are left out.", "These figures depend on the U, and this method can leave a real Mott insulator metallic.", "These are the figures of the magnetic order that is given, and can change much with that order.", "The remaining notes are on the crystal's structure and ground state.", "r²SCAN+U can choose the wrong magnetic order, or give one to a crystal that really has none."], "caution": "Some of these results are doubtful; see the notes after them.", "values": {"plasma_frequency_eV": 0.79, "rms_fermi_velocity_1e5_m_per_s": 1.08, "resistivity_times_mean_free_path_1e-16_ohm_m2": 92.0, "lowest_plasma_frequency_eV": 0.63, "highest_plasma_frequency_eV": 1.04, "resistivity_times_mean_free_path_along_best_axis_1e-16_ohm_m2": 59.3, "resistivity_times_mean_free_path_along_worst_axis_1e-16_ohm_m2": 127, "spin_polarisation_of_current_percent": 100}, "structure": {"cell": {"a": 9.766, "c": 2.945}, "sites": [["K", "2a", 0, 0, 0], ["Cr", "8h", 0.1524, 0.3361, 0], ["O", "8h", 0.0396, 0.6626, 0], ["O", "8h", 0.2975, 0.6542, 0]], "relaxed_in": "r²SCAN+U (U = 1 eV on Cr)", "starting_structure": "a calculated one from the Materials Project"}, "ground_state": {"method": "r²SCAN+U", "program": "dft", "energy_above_hull_meV_per_atom": 8, "magnetic_order": "ferromagnetic"}, "notes_on_the_results": {"notes": ["The plasma frequency is 0.63 eV in the ab plane and 1.04 along c, with a root mean square of 0.79.", "The resistivity times λ is 127 × 10⁻¹⁶ Ω m² in the ab plane and 59.3 along c, with a harmonic mean of 92.0.", "The mean plasma frequency is 0.79 eV for the majority spin and 0.00 eV for the minority spin, which add in squares. In these sums the two spins have 0.22 and 0.00 states per eV and atom. With one relaxation time, the current's spin polarisation is 100%, in favour of the majority spin.", "In this method it has few carriers, whose number rests on a slight overlap of the bands, so these figures are only rough.", "The remaining notes are on the crystal's structure and ground state.", "The crystal comes out as a metal with its U, which suits insulators: a U favours moments, and an order of charges or orbitals that would open a gap can be missed."]}, "run_times": {"this_property": ["r²SCAN+U single point with band energies, 5 runs (13 atoms, 625 k-points, spin-polarised): from 20 s (bands at 91 k-points) to 35 s (bands at 527 k-points) on 16 vCPUs (AMD EPYC), summing to 2.4 min.", "BoltzTraP2, band interpolation and Boltzmann transport, 3 runs (13 atoms, 4 bands): from 3 s (91 irreducible k-points) to 4 s (527 irreducible k-points) on 4 vCPUs (AMD EPYC), summing to 11 s.", "Together these used 38 vCPU-minutes."]}}